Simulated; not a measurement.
{"reaction": "SbH2(NEt2) → SbH3 + EtN=CHMe", "what": "β-Hydride elimination from NEt2 in (diethylamido)dihydridoantimony, in the gas", "ligands": {"NEt2": "diethylamido"}, "about": "Each species is calculated as one uncharged molecule in vacuum, in its lowest form found, whatever its form in a real solid, liquid or vapour. Molecules are chosen to fill series, and some have never been made.", "series": ["β-Hydride elimination from NEt2 in MH2(NEt2), in the gas", "β-Hydride elimination from X in SbH2X, in the gas"], "method": {"program": "The DFT code, in Gaussian basis sets, with all electrons and scalar relativity (X2C).", "structures": "Shapes, conformers and spins were searched with the learned potential OrbMol-v2. The lowest few of each spin were then relaxed in PBE0-D3(BJ), which also gave the harmonic vibrations. That used x2c-TZVPPall on C and H, and the energies' basis on other atoms.", "energies": "Single points on those structures, each with a search for lower electronic states, in x2c-TZVPPall (quadruple zeta from K on) with added diffuse functions, and with no counterpoise correction. Open shells are unrestricted, and so is a singlet where that lowers it. Each species has the spin that is lowest in ωB97M-V, which is the main method. ωB97M(2) is a double hybrid.", "CCSD(T)": "On restricted Hartree–Fock orbitals, in x2c-TZVPPall, plus MP2's change on going to x2c-QZVPPall with added diffuse functions. Hf to Hg instead have cc-pwCVTZ-PP and cc-pwCVQZ-PP, with core potentials. The valence is correlated, with any shells just under it, and the rest is frozen. It isn't extrapolated to a complete basis.", "thermal_terms": "An ideal gas at 1 bar, of rigid rotors with PBE0-D3(BJ)'s unscaled harmonic vibrations. The entropy of modes under about 100 cm⁻¹ is damped by Grimme's formula. Only one conformer counts, so entropies and free energies of floppy molecules are rough. All the methods share these terms, and the spin–orbit shift.", "charges_and_bond_orders": "Intrinsic charges and spin populations come from the DFT code's own form of intrinsic atomic orbitals, and bond orders are Wiberg–Mayer indices in similar orbitals.", "spin_orbit_coupling": "Its shift is that of self-consistent two-component PBE0, in a triple-zeta basis with spin–orbit core potentials on heavy atoms. A light degenerate radical has its first-order lowering instead, and a free F, Cl or Br atom has its hydride's shift plus that lowering (an atom's from the DFT code's built-in PBE atom)."}, "check_against_measurements": "This kind of step is unchecked, as the check had no such case. On 16 measured enthalpies of reductive elimination (of H2, CH4, SiH4 or a halogen, mostly from groups 13 and 14), ωB97M-V is off by a mean of 11 kJ/mol (3.7%), and passes the marks that were set beforehand.", "check_of_the_search": "Of 139 random reactions that were searched again, with 2.5 times the effort and other random starts, 0 of 263 species and 2 of 32 saddles came out over 4 kJ/mol lower. The largest fall in a barrier was 41 kJ/mol (13%). The reaction enthalpies moved by a mean of 0.1 kJ/mol (0.04%). That leaves out 1 whose repeat hadn't ended.", "products_less_reactants": {"enthalpy_at_298_K_kJ_per_mol": {"ωB97M-V": 48.5, "PBE0-D3(BJ)": 55.3, "r²SCAN-D4": 46.8, "ωB97M(2)": 51.6, "CCSD(T)": 49.8}, "agreement": "The 5 values agree on its sign. They span 8 kJ/mol, or 17% of ωB97M-V's.", "its_parts_kJ_per_mol": {"ωB97M-V electronic energy": 66.7, "spin–orbit shift": -0.1, "PBE0-D3(BJ) zero-point energy": -21.6, "heating to 298 K": 3.5}, "PBE0-D3(BJ)_entropy_at_298_K_J_per_mol_K": 164, "ωB97M-V_Gibbs_energy_at_1_bar_kJ_per_mol": {"298 K": 0, "500 K": -34, "700 K": -68}, "D3(BJ)_dispersion's_part_of_PBE0's_value_kJ_per_mol": 17.0}, "barrier": {"path": "One step, in the reactant's spin, in which a hydrogen moves from the ligand's β carbon to the centre, through a four-membered ring. No other mechanism was searched, and one may be faster.", "search": "It's the lowest found in 24 tries with the learned potential OrbMol-v2, refined in PBE0-D3(BJ). Only the potential's own saddle, which lies close by, was followed downhill to both sides.", "check_against_measurements": "This reaction counts as unchecked, as the check had too few cases like it. A check on 9 measured activation energies (of β-hydride elimination from alkyls of B, Al and Ga, and of the decay of SiH4, Si2H6 and GeH4) missed its marks, as only 5 gave a saddle in PBE0. With ωB97M-V added for such saddles, 9 of the same cases give one, and ωB97M-V is off by a mean of 10 kJ/mol (6.3%), and most on Si2H6, whose saddle lies under its products. Its changes between like molecules are 83% off, and too few are clear for a verdict.", "from_the_separate_reactants_to_the_saddle_without_tunnelling": {"enthalpy_at_298_K_kJ_per_mol": {"ωB97M-V": 260.9, "PBE0-D3(BJ)": 249.2, "r²SCAN-D4": 237.7, "ωB97M(2)": 265.5, "CCSD(T)": 262.7}, "agreement": "The 5 values agree on its sign. They span 28 kJ/mol, or 11% of ωB97M-V's.", "its_parts_kJ_per_mol": {"ωB97M-V electronic energy": 281.1, "spin–orbit shift": 0.1, "PBE0-D3(BJ) zero-point energy": -19.9, "heating to 298 K": -0.4}, "PBE0-D3(BJ)_entropy_at_298_K_J_per_mol_K": -3, "ωB97M-V_Gibbs_energy_at_1_bar_kJ_per_mol": {"298 K": 262, "500 K": 262, "700 K": 261}, "D3(BJ)_dispersion's_part_of_PBE0's_value_kJ_per_mol": 0.1}, "saddle_in_PBE0-D3(BJ)": {"imaginary_wavenumber_cm⁻¹": 826, "breaking": [{"bond": "C–H", "length_Å": 2.011, "order": 0.2}, {"bond": "Sb–N", "length_Å": 2.173, "order": 0.56}], "forming": [{"bond": "Sb–H", "length_Å": 2.101, "order": 0.41}], "moving_hydrogen's_intrinsic_charge_e": -0.36, "centre's_intrinsic_charge_e": 0.58, "atoms_Å": "Sb 0.000 0.000 0.000; H 1.086 -1.188 0.812; H 1.294 0.417 -1.037; C -1.986 -2.031 -3.090; C -1.567 -1.485 -1.778; N -0.484 -1.796 -1.123; C 0.580 -2.599 -1.688; C 0.308 -4.090 -1.607; H -2.555 -1.267 -3.621; H -2.653 -2.885 -2.930; H -1.151 -2.354 -3.707; H -1.091 0.468 -1.734; H -2.340 -0.967 -1.226; H 0.769 -2.293 -2.724; H 1.480 -2.369 -1.115; H -0.579 -4.371 -2.177; H 0.153 -4.389 -0.569; H 1.156 -4.650 -2.004"}}, "rates": {"method": "Transition-state theory for this one path, with no tunnelling or recrossing. It's capped where the step or its reverse would outrun the collisions of hard spheres 5 Å across. It's the forward rate alone, in the high-pressure limit, so a small molecule at a reactor's pressure can be far slower, and a surface far faster. The rates aren't checked against measurements, and an error of 10 kJ/mol changes one 8-fold at 300 °C. The methods share their entropies, whose error can be tenfold too, and isn't in the spread.", "200 °C": {"log10_of_the_rate_per_s": {"ωB97M-V": -15.9, "PBE0-D3(BJ)": -14.6, "r²SCAN-D4": -13.3, "ωB97M(2)": -16.4, "CCSD(T)": -16.1}, "spread_across_methods_in_powers_of_ten": 3.1, "in_ωB97M-V": {"set_by": "the saddle", "ΔH_kJ_per_mol": 261, "log10_of_the_prefactor_of_exp(−ΔH/RT)_per_s": 12.9}}, "300 °C": {"log10_of_the_rate_per_s": {"ωB97M-V": -10.8, "PBE0-D3(BJ)": -9.7, "r²SCAN-D4": -8.7, "ωB97M(2)": -11.2, "CCSD(T)": -10.9}, "spread_across_methods_in_powers_of_ten": 2.5, "in_ωB97M-V": {"set_by": "the saddle", "ΔH_kJ_per_mol": 262, "log10_of_the_prefactor_of_exp(−ΔH/RT)_per_s": 13.1}}, "400 °C": {"log10_of_the_rate_per_s": {"ωB97M-V": -7.1, "PBE0-D3(BJ)": -6.2, "r²SCAN-D4": -5.3, "ωB97M(2)": -7.5, "CCSD(T)": -7.3}, "spread_across_methods_in_powers_of_ten": 2.2, "in_ωB97M-V": {"set_by": "the saddle", "ΔH_kJ_per_mol": 262, "log10_of_the_prefactor_of_exp(−ΔH/RT)_per_s": 13.2}}}, "species": [{"species": "SbH2(NEt2)", "name": "(diethylamido)dihydridoantimony", "formula": "C4H12NSb", "spin": "singlet", "starts_relaxed": {"by the learned potential": 40, "by DFT, until clearly higher": 3}, "in_PBE0-D3(BJ)": {"bonds_to_the_centre": [{"ligand": "H", "count": 1, "distances_Å": {"Sb–H": 1.711}, "bond_order": 0.95, "relaxed_force_constant_N_per_m": 222, "ligand's_intrinsic_charge_e": -0.11}, {"ligand": "H", "count": 1, "distances_Å": {"Sb–H": 1.726}, "bond_order": 0.93, "relaxed_force_constant_N_per_m": 206, "ligand's_intrinsic_charge_e": -0.13}, {"ligand": "NEt2", "count": 1, "distances_Å": {"Sb–N": 2.036}, "bond_order": 0.88, "relaxed_force_constant_N_per_m": 246, "ligand's_intrinsic_charge_e": -0.32}], "angles_degrees": {"H–Sb–H": [90], "H–Sb–N": [96, 98]}, "centre's_charge_e": {"intrinsic": 0.56, "Bader": 1.19}, "dipole_moment_D": 0.72, "highest_filled_level_eV": -6.19, "orbital_gap_eV": 5.72, "zero_point_energy_kJ_per_mol": 399.8, "entropy_at_298_K_J_per_mol_K": 399, "strongest_harmonic_infrared_bands_[cm⁻¹,km/mol]": [[1220, 63], [1885, 189], [1952, 180], [2955, 59], [3128, 73]], "atoms_Å": "Sb 0.000 0.000 0.000; H 0.795 -0.975 1.159; H 1.314 -0.224 -1.097; C -2.164 -0.432 -2.810; C -2.391 -0.964 -1.401; N -1.216 -1.470 -0.712; C -0.646 -2.653 -1.332; C 0.223 -3.465 -0.395; H -3.101 -0.078 -3.245; H -1.760 -1.202 -3.470; H -1.461 0.406 -2.803; H -2.835 -0.175 -0.786; H -3.129 -1.775 -1.437; H -1.489 -3.276 -1.657; H -0.071 -2.417 -2.241; H -0.321 -3.709 0.519; H 1.130 -2.926 -0.116; H 0.528 -4.394 -0.880"}}, {"species": "SbH3", "name": "antimony trihydride", "formula": "H3Sb", "spin": "singlet", "starts_relaxed": {"by the learned potential": 16, "by DFT, until clearly higher": 3}, "in_PBE0-D3(BJ)": {"bonds_to_the_centre": [{"ligand": "H", "count": 3, "distances_Å": {"Sb–H": 1.708}, "bond_order": 0.99, "relaxed_force_constant_N_per_m": 228, "ligand's_intrinsic_charge_e": -0.09}], "angles_degrees": {"H–Sb–H": [92]}, "centre's_charge_e": {"intrinsic": 0.26, "Bader": 0.97}, "dipole_moment_D": 0.26, "highest_filled_level_eV": -7.52, "orbital_gap_eV": 7.17, "zero_point_energy_kJ_per_mol": 50.2, "entropy_at_298_K_J_per_mol_K": 233, "strongest_harmonic_infrared_bands_[cm⁻¹,km/mol]": [[799, 57], [842, 38], [1971, 459]], "atoms_Å": "Sb 0.000 0.000 0.000; H 1.153 -0.791 -0.980; H -1.027 0.261 -1.340; H -0.774 -1.479 0.363"}}, {"species": "EtN=CHMe", "name": "N-ethylethanimine", "formula": "C4H9N", "smiles": "CC=NCC", "spin": "singlet"}], "run_times": ["search over shapes, conformers and spins, with the learned potential OrbMol-v2, 3 runs (4 to 18 atoms): 21 to 119 s each on 4 vCPUs (AMD EPYC).", "PBE0-D3(BJ) relaxations and vibrations, in the DFT code (18 atoms): 263 s on 8 vCPUs (AMD EPYC).", "single points in four functionals, with PBE0's charges and bond orders, in the DFT code, 2 runs (18 atoms): 84 to 121 s each on 8 vCPUs (AMD EPYC).", "PBE0-D3(BJ) relaxations and vibrations, in the DFT code, 2 runs (4 to 14 atoms): 23 to 51 s each on 4 vCPUs (AMD EPYC).", "single points in four functionals, with PBE0's charges and bond orders, in the DFT code, 2 runs (4 to 14 atoms): 22 to 47 s each on 4 vCPUs (AMD EPYC).", "PBE0 single points without and with spin–orbit coupling, in the DFT code, 4 runs (4 to 18 atoms): 5 to 16 s each on 4 vCPUs (AMD EPYC).", "CCSD(T) in a triple-zeta basis, and MP2 in a quadruple-zeta one, in the DFT code, 3 runs (14 to 18 atoms): 19 to 234 s each on 16 vCPUs (AMD EPYC).", "CCSD(T) in a triple-zeta basis, and MP2 in a quadruple-zeta one, in the DFT code (4 atoms): 7 s on 4 vCPUs (AMD EPYC).", "search for the saddle point, with the learned potential OrbMol-v2 (18 atoms): 308 s on 4 vCPUs (AMD EPYC).", "PBE0-D3(BJ) saddle search and vibrations, in the DFT code (18 atoms): 210 s on 8 vCPUs (AMD EPYC)."]}